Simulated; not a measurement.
{"material": "amorphous Ti₅₅Zr₁₈B₁₆Ir₁₁", "family": "amorphous metals", "design": {"base": "Ti", "second": "Zr", "second_percent": 18, "third": "Ir", "third_percent": 11, "fourth": "B", "fourth_percent": 16}, "nominal_atomic_percent": {"B": 16.0, "Ir": 11.0, "Ti": 55.0, "Zr": 18.0}, "method": "One cell of this glass, which learned potentials quenched from the melt and DFT then relaxed. One cell's values scatter about the glass's. So fast a quench leaves more disorder than a real glass has, and the composition may really crystallise or unmix. VASP then calculated the cells in r²SCAN at one k-point, without spin. A cell counts as relaxed if no force is over 0.15 eV/Å. For the moduli, our DFT code relaxed the atoms of this cell further, to a tolerance of 0.01 eV/Å, in r²SCAN at one k-point, at VASP's volume and with spin treated as in VASP. No atom moved by more than 0.06 Å. Our DFT code then relaxed the atoms again under each of six strains, at ±1%. A cell gives no moduli if an atom then moves by over 0.15 Å. One k-point is coarse for a metal, so a finer mesh could move the moduli either way. The moduli are Voigt's averages, an upper bound. Neighbours are counted within the mean of their solid-angle shells (but within 0.4 Å of the sum of their covalent radii for a pair of B or P with B, Si, P or Ge), and their means are over the atoms. The mean bond length averages each kind of bond's median. The formation energy is from the elements' crystals and molecules, whose runs had their own cutoff and k-meshes, with no correction.", "check_against_measurements": {"summary": "Against measurements on amorphous metals, this method's mean error, and its root-mean-square error in a change, were: density 3% high and 9% (31 cases); Young's modulus 9% low and 17% (58 cases, and 2 with no value). Over amorphous materials of all sorts, they were 1% high and 2% for 50 bond lengths, and 1% high and 13% for 53 coordination numbers. No formation energy or thermal conductivity was compared. Magnetisations were compared almost only for alloys rich in Fe, Co and Ni. The spins start parallel, so a dilute alloy can keep a moment here and really be no ferromagnet, as Co₄₅Y₅₅ did, with 0.12 T. Moduli for which DFT relaxed the atoms under strain, as here, weren't compared with measurements. In those that were, a learned potential proposed how the atoms shift, which relaxes them less fully, and so gives stiffer values. So this record's method is probably further below measured moduli, on average, than that comparison shows.", "properties": {"density": {"bar": "missed, with an error in a change of 9%, against a bar of 5.5% and 80% for predicting no change", "least_change_taken_as_resolved": "10%"}, "Young's modulus": {"bar": "unchecked", "least_change_taken_as_resolved": "22%"}}}, "atoms_in_the_cell": {"B": 17, "Ir": 11, "Ti": 56, "Zr": 18}, "density_g_per_cm3": 6.737, "youngs_modulus_gpa": 108.31, "mean_coordination": 12.0, "mean_bond_length_angstrom": 2.818, "formation_energy_ev_per_atom": -0.315, "bulk_modulus_gpa": 131.935, "shear_modulus_gpa": 39.727, "failures": [], "structure_from_the_learned_potential": {"cubic_cell_side_angstrom": 11.802, "positions_angstrom": {"B": [[5.596, 1.984, 9.803], [11.115, 9.993, 9.48], [2.021, 8.359, 0.474], [4.981, 1.699, 3.604], [4.848, 10.197, 1.198], [7.311, 10.529, 11.069], [1.001, 2.693, 2.822], [4.622, 1.597, 5.414], [7.249, 4.565, 2.306], [8.046, 11.7, 2.902], [5.747, 9.599, 11.515], [8.584, 5.764, 2.166], [9.834, 5.249, 9.491], [3.309, 6.965, 6.674], [3.011, 7.318, 11.302], [4.267, 3.117, 6.266], [5.557, 4.064, 6.905]], "Ir": [[6.922, 7.95, 8.232], [9.011, 7.912, 1.862], [1.222, 5.794, 11.385], [5.881, 11.746, 2.49], [8.829, 6.943, 4.43], [4.981, 6.03, 7.834], [6.939, 3.441, 8.554], [1.238, 10.862, 5.858], [3.975, 7.185, 3.64], [4.03, 2.511, 11.269], [8.635, 2.346, 5.396]], "Ti": [[5.106, 9.567, 3.555], [6.545, 6.566, 3.416], [2.07, 3.572, 0.943], [10.893, 9.945, 7.337], [5.173, 7.49, 10.212], [9.0, 3.573, 1.142], [8.384, 0.676, 0.663], [2.257, 4.664, 6.845], [0.106, 5.56, 8.541], [5.602, 7.977, 5.924], [6.624, 0.488, 4.873], [11.421, 0.937, 6.555], [4.017, 0.525, 9.229], [7.837, 9.493, 3.99], [1.554, 6.716, 4.853], [4.637, 7.859, 1.151], [2.939, 9.017, 5.422], [2.049, 3.909, 9.761], [4.317, 11.08, 6.68], [1.996, 4.712, 3.562], [7.248, 9.759, 1.429], [9.846, 1.737, 3.165], [9.774, 7.473, 8.782], [7.084, 2.218, 2.55], [8.724, 8.439, 6.45], [2.819, 6.388, 9.072], [3.899, 8.72, 8.057], [4.428, 5.334, 5.291], [5.764, 1.524, 7.387], [4.109, 5.272, 11.404], [7.541, 0.78, 9.844], [11.547, 4.327, 1.835], [4.3, 3.545, 8.721], [10.746, 6.336, 6.033], [1.788, 1.291, 10.571], [0.692, 10.595, 11.754], [8.672, 0.925, 7.5], [2.196, 6.483, 1.792], [2.998, 2.732, 4.248], [10.925, 6.211, 3.214], [0.304, 2.738, 8.284], [6.174, 3.309, 4.845], [1.144, 7.891, 7.22], [5.88, 10.225, 9.284], [3.483, 11.746, 4.342], [5.64, 0.197, 11.636], [7.613, 8.218, 10.782], [9.062, 3.135, 10.22], [6.875, 6.015, 0.589], [8.883, 4.341, 3.969], [7.543, 5.59, 9.669], [6.975, 10.44, 6.7], [6.528, 3.209, 11.52], [11.463, 3.813, 10.784], [8.723, 10.179, 8.892], [11.66, 8.189, 1.371]], "Zr": [[3.382, 9.902, 10.988], [0.689, 8.148, 10.163], [3.376, 0.91, 1.648], [9.773, 9.737, 11.418], [9.582, 3.83, 7.515], [2.344, 9.639, 2.481], [11.405, 8.878, 4.487], [2.526, 1.537, 6.911], [4.742, 4.32, 2.272], [9.939, 6.241, 11.636], [9.505, 11.308, 5.162], [7.38, 5.638, 6.44], [10.226, 10.661, 2.234], [11.705, 3.517, 5.034], [1.552, 10.801, 8.571], [10.663, 0.562, 9.688], [0.744, 0.417, 3.615], [11.494, 1.545, 0.829]]}}, "structure_relaxed_by_dft": {"cubic_cell_side_angstrom": 11.773, "positions_angstrom": {"B": [[5.683, 2.023, 9.822], [11.128, 10.132, 9.542], [1.956, 8.377, 0.474], [4.947, 1.66, 3.701], [4.868, 10.13, 1.245], [7.309, 10.544, 11.101], [0.925, 2.698, 2.724], [4.583, 1.561, 5.503], [7.307, 4.481, 2.004], [8.029, 11.565, 2.909], [5.749, 9.624, 11.523], [8.779, 5.532, 1.912], [9.857, 5.167, 9.117], [3.287, 6.927, 6.723], [2.99, 7.319, 11.336], [4.231, 3.084, 6.336], [5.456, 4.096, 6.938]], "Ir": [[6.862, 8.049, 8.233], [9.037, 7.734, 1.887], [1.198, 5.746, 11.359], [5.86, 11.689, 2.543], [8.888, 6.742, 4.585], [4.927, 6.02, 7.912], [6.964, 3.428, 8.453], [1.117, 10.866, 5.891], [3.947, 7.127, 3.564], [4.128, 2.554, 11.321], [8.604, 2.101, 5.09]], "Ti": [[5.075, 9.541, 3.624], [6.593, 6.599, 3.42], [2.048, 3.54, 0.852], [10.942, 9.927, 7.346], [5.147, 7.489, 10.306], [8.988, 3.375, 0.876], [8.401, 0.54, 0.69], [2.251, 4.626, 6.856], [0.19, 5.68, 8.717], [5.559, 7.957, 5.888], [6.491, 0.346, 4.927], [11.314, 1.059, 6.446], [4.009, 0.582, 9.24], [7.819, 9.345, 4.031], [1.657, 6.713, 4.855], [4.62, 7.859, 1.229], [2.938, 9.01, 5.43], [1.951, 3.624, 9.534], [4.293, 11.033, 6.728], [1.956, 4.655, 3.415], [7.217, 9.606, 1.486], [9.949, 1.694, 3.028], [9.814, 7.599, 8.811], [7.064, 2.153, 2.519], [8.762, 8.399, 6.454], [2.786, 6.323, 9.142], [3.938, 8.681, 8.086], [4.406, 5.302, 5.255], [5.722, 1.442, 7.474], [4.006, 5.247, 11.386], [7.563, 0.787, 9.879], [11.352, 4.377, 1.756], [4.312, 3.552, 8.815], [10.928, 6.354, 6.137], [1.936, 1.167, 10.804], [0.647, 10.525, 11.76], [8.664, 1.067, 7.485], [2.135, 6.557, 1.799], [2.996, 2.718, 4.348], [10.969, 6.18, 3.315], [11.517, 3.111, 8.136], [6.196, 3.195, 5.019], [1.193, 7.911, 7.224], [5.832, 10.266, 9.328], [3.376, 11.72, 4.439], [5.594, 0.256, 11.683], [7.634, 8.231, 10.655], [9.089, 3.188, 9.829], [6.939, 6.204, 0.611], [8.763, 4.226, 3.785], [7.527, 5.672, 9.513], [6.991, 10.386, 6.774], [6.566, 3.392, 11.426], [11.532, 3.719, 10.875], [8.773, 10.279, 8.877], [11.556, 8.086, 1.309]], "Zr": [[3.395, 9.864, 11.008], [0.729, 8.218, 10.098], [3.395, 1.026, 1.797], [9.716, 9.698, 11.417], [9.25, 4.049, 6.923], [2.358, 9.657, 2.452], [11.385, 8.802, 4.516], [2.419, 1.638, 7.069], [4.826, 4.363, 2.365], [9.892, 6.134, 11.396], [9.471, 11.22, 5.194], [7.158, 5.763, 6.39], [10.167, 10.564, 2.268], [11.69, 3.559, 4.947], [1.699, 10.732, 8.508], [10.782, 0.697, 9.613], [0.719, 0.395, 3.591], [11.498, 1.471, 0.809]]}}, "run_times": ["tight r²SCAN relaxation in our DFT code, 6 runs (98 to 102 atoms): 79 to 454 s each on 16 vCPUs (AMD EPYC, Intel Xeon).", "r²SCAN relaxations in our DFT code at a strain of each sign, 14 runs (98 to 102 atoms): 88 to 339 s each on 16 vCPUs (AMD EPYC, Intel Xeon)."]}